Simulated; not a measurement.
{"formula": "Cs2LiMoF6", "space_group": "Fm-3m", "property": "refractive index and optical absorption", "method": {"name": "r²SCAN+U by independent particles, moved to HSE06's gap, without excitons, local fields, phonons or spin–orbit coupling", "program": "dft", "known_error": "We have no test on magnets, and in our tests on 54 other crystals with direct gaps over 1.2 eV, it missed the refractive index measured below the gap by 3% on average."}, "notes": ["In a magnet one shift for all transitions is crude, and those within an ion's own shell, which colour many such crystals, are missing.", "The onsets share the error of HSE06's gap. In our one test on a magnet of a 4d or 5d metal HSE06's gap was about 2 eV wider than the measured one, and in 44 magnetic insulators of 3d metals it missed by 0.7 eV on average.", "The remaining notes are on the crystal's structure and ground state.", "The gap in r²SCAN+U may be too narrow, but a U on Mo or W can also open a gap in a crystal that is really a metal.", "r²SCAN+U can choose the wrong magnetic order, or give one to a crystal that really has none."], "caution": "The crystal's structure or ground state is in some doubt; see the notes after the results.", "structure": {"cell": {"a": 8.653}, "sites": [["Cs", "8c", 0.25, 0.25, 0.25], ["Li", "4a", 0, 0, 0], ["Mo", "4b", 0.5, 0.5, 0.5], ["F", "24e", 0.2588, 0, 0]], "relaxed_in": "r²SCAN+U (U = 2.7 eV on Mo)", "starting_structure": "a calculated one from the Alexandria database"}, "values": {"refractive_index_at_long_wavelengths": 1.63, "electronic_permittivity": 2.67, "refractive_index_at_589_nm": 1.65, "abbe_number": 59, "onset_of_direct_absorption_at_1_per_μm_eV": 4.64, "onset_above_band_gap_eV": 0.13, "onset_of_direct_absorption_at_10_per_μm_eV": 7.54, "direct_absorption_at_589_nm_per_μm": 0, "efficiency_of_an_ideal_solar_cell_0.5_μm_thick_by_direct_absorption_percent": 0.0}, "ground_state": {"method": "r²SCAN+U", "program": "dft", "energy_above_hull_meV_per_atom": 3, "magnetic_order": "antiferromagnetic", "kind_of_order_is_decided_in_this_method": false}, "notes_on_the_results": {"notes": ["Every transition is moved down by 0.45 eV, which makes the least direct gap 4.59 eV, as in HSE06. The band gap in HSE06 is 4.51 eV, and without phonons nothing is absorbed between the two.", "The transition across r²SCAN+U's least direct gap is forbidden or nearly so: its Kane energy 2|p|²/m is under 0.01 eV. No transition at that point up to 3.0 eV higher has a mean Kane energy of 1 eV.", "The polarisations' onsets lie close together: their spread, from where one reaches 1 per μm to where all do, is 0.03 eV.", "Up to 12 eV, the mean ε₂, smoothed by 0.1 eV, has peaks of 2.1 at 7.9 eV, 3.2 at 8.8 eV and 3.4 at 9.8 eV.", "The remaining notes are on the crystal's structure and ground state.", "The magnetic order is undecided, since the lowest states are too close to rank with confidence."]}, "run_times": {"this_property": ["HSE06 single point with band energies (20 atoms, 3×3×3 k-mesh, bands at 8 k-points, spin-polarised): 51 s on 16 vCPUs (Intel Xeon).", "PBEsol+U single point (20 atoms, 8 k-points, spin-polarised): 9 s on 4 vCPUs (Intel Xeon).", "HSE06 single point (20 atoms, 3×3×3 k-mesh, spin-polarised): 21 s on 16 vCPUs (Intel Xeon).", "r²SCAN+U single point with independent-particle optics (20 atoms, 108 k-points, 154 bands, k·p interpolation between the k-points, spin-polarised): 3.6 min on 4 vCPUs (Intel Xeon).", "r²SCAN+U single point with independent-particle optics (20 atoms, 108 k-points, 1 k-point for the optics, 51 empty bands, spin-polarised): 34 s on 16 vCPUs (Intel Xeon).", "Together these used 43 vCPU-minutes."]}}